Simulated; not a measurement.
{"property": "capture of carriers at a defect's level", "host": "4H-SiC", "formula": "SiC", "space_group": "P6_3mc", "defect": "As on a site of Si next to an interstitial H", "symbol": "As_Si–H_i", "level": "(+2/+1)", "lies_on": "the hexagonal site of Si", "method": "Every value is calculated by DFT, and not measured, in our plane-wave PAW DFT code. Each is under its method's name: the screened hybrid HSE06; DD-r²SCAN, which is r²SCAN with a share of 1/ε∞ = 0.151 of unscreened exact exchange; the middle-range hybrid HISS; or plain r²SCAN, whose gap is too narrow. The cell has 160 sites, on r²SCAN's lattice, with a shifted 2×2×2 k-mesh and smooth cutoffs centred on 480 eV (HSE06 and HISS) and 510 eV (DD-r²SCAN and r²SCAN). Each charge's start came from a search of many sites, shapes and spins in r²SCAN and HSE06, on an earlier build. HSE06 relaxed those starts. To find two states that a downhill path joins, one charge's structure is then given the other charge and relaxed. Each method relaxed both states at those spins, and followed each along the line through the minima, with closed shells kept unpolarised. Lower electronic states were searched for at both minima's structures, and not at the other points. The points take a looser SCF tolerance than the default, which moved a test's energy by under 0.2 meV. Where the carrier leaves its orbital on the defect, the difference of the two curves is extended as a straight line. Levels have Kumagai and Oba's correction (Phys. Rev. B 89, 195205), and count from that method's own band edges. The ions beyond the cell are added, as a second vibration that a point charge displaces, to the relaxation energies, Huang–Rhys factors, light, barriers and cross-sections. Cross-sections follow Alkauskas, Yan and Van de Walle (Phys. Rev. B 90, 075202), on each method's anharmonic curves. All take HSE06's electron–phonon coupling with the bands within 26 meV of the edge, uncorrected for the cell's charge, and a point charge's Sommerfeld factor at HSE06's harmonic mean mass. That analysis is by our own code. There is no spin–orbit coupling, dispersion term, vibrational entropy or narrowing of the gap by vibrations.", "lab_check": {"result": "This kind missed most of the marks that were set before it was compared with measurements. Only its levels passed. The figures are HSE06's, mostly for Si, Ge and GaN, and no gate oxide or silicon nitride was checked.", "levels": "Passed in HSE06 and DD-r²SCAN, and missed in the other two. 55 of 57 were found, and missed by 0.13 eV on average (10% of the gap), and by up to 0.67. DD-r²SCAN's missed by 0.13, HISS's by 0.18 and r²SCAN's by 0.28. Differences within a host missed by 0.14 eV, which is 90% of their mean size, though those over 0.2 eV had the right sign in 93% of pairs. The only three in oxides (Ga₂O₃ and ZnO) were all about 0.4 eV too shallow (34 to 71% of their depth). HSE06's gaps of GaN and AlN are 8% too narrow, and the other hybrids' 5 to 16% too wide. Oxides' gaps may be further off.", "relaxation_energies": "Missed. 20 were too large by 0.17 eV on average (53% of the measured mean), as an offset and not a factor, and the other hybrids' were larger still. In GaN about 0.07 eV of that comes from how the measured ones are defined. Changes within a host were good to 28%, and those over 0.1 eV had the right sign in 96% of pairs. Ten phonon energies were 37% too low, largely as they leave out the ions beyond the cell.", "light": "Missed. All 16 energies were too low, by 0.45 eV on average (17%; DD-r²SCAN's missed by 12% and HISS's by 11%) and by up to 1.3 in ZnO, though changes over 0.2 eV within a host all had the right sign. Ten widths in GaN were within 11% on average, but their order was unreliable.", "cross_sections": "Missed badly. 30 of 44 got a value. The 16 that release under three times their relaxation energy were off by a median factor of 10, and by up to 10⁵. The other 14 were off by a median factor of about 6,000, and by up to 10¹⁰ or more, nearly all too low, as were all 7 at attractive centres.", "barriers": "Missed. The cross-sections' own had a value for only 11, which missed by 0.02 eV on average, or as much as their size. Of the 16 classical barriers on the curves, 8 were under 0.1 eV, and the rest were 0.12 to 2.3 eV. So a high barrier or a small cross-section here doesn't show that the real capture is slow."}, "known_error": "A random sample, of 69 levels of 25 defects, was repeated in HSE06 in a cell about twice as large, at one k-point. In gaps over 2 eV the levels moved by 0.3% of the gap on average, the relaxation energies by 1.5% of their mean and the barriers by 5% of theirs. In narrower gaps those were 1.3%, 7% and 27%, the last mostly in a few cases. Cross-sections typically moved under twofold, but at worst by over 10⁵ (in Ge). By the later, fuller set of those repeats, about one in nine distances between the minima, and one in seven Huang–Rhys factors, moved by 10% or more. Searching 26 crossings in all coordinates changed their barriers by about 20% of their mean, and lowered 5 by over 0.1 eV. In a small cell, VASP's HSE06 repeated 172 sums of the two relaxation energies to 0.3% of their mean in the wider gaps, and to 0.5% in the narrower. In one more it ended in another electronic state, and was 55% higher. A barrier that rests on an extended curve is rough. Searching 61 defects again, with three times the random moves, found a lower state at 7 of their 183 stable charges (4%).", "definitions": "Q is the mass-weighted distance along the straight line from the higher charge's minimum (x = 0) to the lower's (x = 1). A charge's relaxation energy is its energy at the other's structure above its own minimum. Its phonon energy is from the cell's curvature along Q about that minimum, and its Huang–Rhys factor counts the phonons in its relaxation. A barrier on the curves is the least classical energy at which the two states meet, with the carrier at its band's edge. Tunnelling or a crossing off the line can make a real activation energy far lower, and a repulsive centre's field adds to it. Marcus's is (released − λ)²/4λ, for the mean relaxation energy λ, where the two are within twofold. A capture is inverted if it releases more than the final charge's relaxation energy. Light's energies are vertical ones, between the level and that band's edge. They're given where they lie in the gap and both charges keep the carrier on the defect, and don't show that it glows. A width is at half height, for a Gaussian. It takes one vibration along the line for all those in the cell, and so is narrower than they would give wherever soft and stiff ones both take part. A cross-section is for direct capture by many phonons alone, into one final structure, and is the coefficient over √(3kT/m), with the density-of-states mass. It leaves out capture through excited or hydrogen-like states, other vibrations, Auger capture and light, so a real one can be far larger. The carrier is taken to be in its band, though many oxides trap holes by themselves. A host's atom between the sites, with an empty site beside it, has sometimes just swung aside by about 1 Å, with its bonds whole. A small v is a vacancy.", "notes_with_values_in_HSE06_unless_they_name_another_method": ["Some of these results are doubtful; see the notes after them."], "band_gap_eV": {"HSE06": 3.14, "DD-r²SCAN": 3.5, "HISS": 3.68, "r²SCAN": 2.61}, "level_above_valence_band_eV": {"HSE06": 2.02, "DD-r²SCAN": 2.13, "HISS": 2.42, "r²SCAN": 1.57}, "distance_between_the_minima_u½Å": {"HSE06": 1.61, "DD-r²SCAN": 1.67, "HISS": 1.7, "r²SCAN": 1.68}, "longest_move_of_an_atom_Å": {"HSE06": 1.05, "DD-r²SCAN": 1.1, "HISS": 1.1, "r²SCAN": 1.12}, "part_of_each_relaxation_energy_from_ions_beyond_the_cell_eV": 0.09, "states": [{"charge": 2, "net_spin_μB": 0, "structure_in_HSE06": "One H lies between the sites, with 1 C at 1.11 Å. One As lies on a 4-fold site of Si, with 4 C at 1.92 to 1.94 Å. Those two atoms are 2.87 Å apart.", "relaxation_energy_eV": {"HSE06": 2.61, "DD-r²SCAN": 2.69, "HISS": 2.99, "r²SCAN": 2.37}, "phonon_energy_meV": {"HSE06": 148, "DD-r²SCAN": 142, "HISS": 137, "r²SCAN": 141}, "Huang_Rhys_factor": {"HSE06": 18.0, "DD-r²SCAN": 19.0, "HISS": 22.0, "r²SCAN": 17.0}}, {"charge": 1, "net_spin_μB": 1, "structure_in_HSE06": "One H lies between the sites, with 2 Si at 1.91 Å, 4 C at 2.01 to 2.24 Å and 1 As at 2.10 Å. One As lies on a 4-fold site of Si, with 4 C at 1.93 to 1.94 Å and 1 H at 2.10 Å. Those two atoms are 2.10 Å apart.", "relaxation_is_a_rough_one_from_an_extended_curve_in": "HSE06, DD-r²SCAN, HISS and r²SCAN", "relaxation_energy_eV": {"HSE06": 1.35, "DD-r²SCAN": 1.49, "HISS": 1.52, "r²SCAN": 1.27}, "phonon_energy_meV": {"HSE06": 76, "DD-r²SCAN": 75, "HISS": 79, "r²SCAN": 73}, "Huang_Rhys_factor": {"HSE06": 17.0, "DD-r²SCAN": 19.0, "HISS": 19.0, "r²SCAN": 17.0}}], "electron_capture": {"reaction": "As_Si–H_i(+2) + e⁻ → As_Si–H_i(+1)", "centre": "attractive", "energy_released_eV": {"HSE06": 1.12, "DD-r²SCAN": 1.37, "HISS": 1.26, "r²SCAN": 1.04}, "barrier_rests_on_an_extended_curve_in": "HSE06, DD-r²SCAN, HISS and r²SCAN", "barrier_on_the_curves_eV": {"HSE06": 0.03, "DD-r²SCAN": 0.01, "HISS": 0.03, "r²SCAN": 0.03}, "Marcus's_barrier_eV": {"HSE06": 0.09, "DD-r²SCAN": 0.06, "HISS": 0.11, "r²SCAN": 0.08}, "doubts_on_the_cross_section": "A value over 1.2e-13 cm² passes what s-wave scattering allows at 300 K, so it only shows that the capture is very fast.", "direct_multiphonon_cross_section_at_300_K_cm²": {"HSE06": 9.7e-14, "DD-r²SCAN": 1.4e-13, "HISS": 9.8e-14, "r²SCAN": 1.1e-13}, "its_range_among_the_hybrids_in_decades": 0.2, "in_HSE06": {"coupling_eV_per_u½Å": 0.051, "coupling_taken_at": "As_Si–H_i(+1)", "Sommerfeld_factor_at_300_K": 19.0, "coefficient_at_300_K_cm³_per_s": 1.9e-06, "cross_section_cm²": {"150 K": 1.9e-13, "450 K": 6.4e-14}, "its_activation_energy_near_300_K_eV": -0.03}}, "hole_capture": {"reaction": "As_Si–H_i(+1) + h⁺ → As_Si–H_i(+2)", "centre": "repulsive", "energy_released_eV": {"HSE06": 2.02, "DD-r²SCAN": 2.13, "HISS": 2.42, "r²SCAN": 1.57}, "barrier_on_the_curves_eV": {"HSE06": 0.09, "DD-r²SCAN": 0.09, "HISS": 0.08}, "Marcus's_barrier_eV": {"HSE06": 0.0, "DD-r²SCAN": 0.0, "HISS": 0.0, "r²SCAN": 0.01}, "doubts_on_the_cross_section": "In HISS the curves cross close to the minimum at which the coupling was taken, where a coupling that is linear in the move vanishes, so the cross-section may be off tenfold or more, mostly by being too small.", "direct_multiphonon_cross_section_at_300_K_cm²": {"HSE06": 2.5e-18, "DD-r²SCAN": 2.7e-18, "HISS": 2.6e-18, "r²SCAN": 3e-19}, "its_range_among_the_hybrids_in_decades": 0.0, "in_HSE06": {"coupling_eV_per_u½Å": 0.17, "coupling_taken_at": "As_Si–H_i(+1)", "Sommerfeld_factor_at_300_K": 0.0028, "coefficient_at_300_K_cm³_per_s": 2.3e-11, "cross_section_cm²": {"150 K": 3.6e-19, "450 K": 7.2e-18}, "its_activation_energy_near_300_K_eV": 0.07}}, "agreement_between_methods": {"the_level_lies": {"in the gap's upper half": "HSE06, DD-r²SCAN, HISS and r²SCAN"}, "the_lower_barrier_on_the_curves_is": {"the electron's": "HSE06, DD-r²SCAN and r²SCAN", "neither, within 0.05 eV or both too high": "HISS"}, "the_electron's_capture_is": {"not inverted": "HSE06, DD-r²SCAN, HISS and r²SCAN"}, "the_hole's_capture_is": {"not inverted": "HSE06, DD-r²SCAN, HISS and r²SCAN"}, "range_of_λ_among_the_hybrids_as_percent_of_its_mean": 13}, "atoms_in_HSE06": {"orbital_that_takes_the_carrier": "By Löwdin's projections at x = 0.44 and one k-point, which can make like atoms differ, it has 33% on H1 (mostly s), 9% on Si4 (mostly p) and 9% on C1 (mostly p), and 5% on the half of the atoms that is furthest from the defect.", "bonds_and_near_distances_that_change_most_Å_from_+2_to_+1": ["C1–H1 1.112 → 2.013", "Si1–C1 2.065 → 1.895", "C1–Si4 1.970 → 1.893", "C1–Si2 1.949 → 1.885", "C8–Si1 1.829 → 1.878", "Si3–C9 1.845 → 1.883"], "columns": "atom | place at x = 0, in Å from the defect's middle | move to x = 1, in Å | moments at x = 0 and 1, in μB | Bader charges likewise", "nearest_atoms": ["H1 | 1.08 -0.35 0.88 | -0.50 -0.27 -0.89 | 0.00 0.27 | 0.08 -0.13", "As1 | -1.08 0.35 -0.88 | 0.01 -0.01 0.00 | 0.00 0.05 | 1.44 1.43", "C1 | 1.94 0.35 0.98 | 0.06 -0.01 0.06 | 0.00 0.06 | -2.31 -2.80", "Si1 | 2.06 -1.57 1.73 | -0.05 0.13 -0.05 | 0.00 0.02 | 2.84 2.86", "C2 | -2.65 1.25 -1.51 | 0.00 0.00 0.00 | 0.00 0.02 | -2.35 -2.37", "C3 | -1.08 -1.47 -1.51 | -0.02 -0.01 -0.02 | 0.00 0.02 | -2.35 -2.35", "C4 | 0.48 1.26 -1.52 | 0.00 0.00 0.00 | 0.00 0.02 | -2.36 -2.35", "C5 | -1.08 0.35 1.07 | -0.01 -0.01 0.01 | 0.00 0.03 | -2.36 -2.34", "Si2 | 0.42 1.34 1.70 | 0.06 -0.09 -0.02 | 0.00 0.01 | 2.86 2.86", "C6 | 0.47 -2.32 1.04 | -0.01 -0.01 0.01 | 0.00 0.06 | -2.83 -2.80", "Si3 | 2.04 0.36 -0.94 | -0.03 -0.03 0.08 | 0.00 0.06 | 2.86 2.84", "C7 | 2.00 -1.43 -1.50 | 0.02 -0.02 -0.02 | 0.00 0.05 | -2.85 -2.82", "Si4 | 3.56 1.23 1.68 | -0.01 0.01 -0.02 | 0.00 0.02 | 2.86 2.86", "C8 | 3.56 -2.34 1.02 | -0.02 0.01 0.01 | 0.00 0.00 | -2.86 -2.85", "C9 | 3.55 1.24 -1.51 | -0.02 -0.01 0.02 | 0.00 0.02 | -2.86 -2.85"]}, "curves_in_HSE06": {"columns": "x | Q in u½Å | the cell's energy in eV above its own minimum, of As_Si–H_i(+2) | of As_Si–H_i(+1). Brackets mark a point that the curve leaves out, as one charge's electrons are changing their state there or before it, and a dash one that wasn't obtained.", "points": ["-0.74 | -1.20 | 1.580 | (2.372)", "-0.46 | -0.74 | 1.241 | (2.067)", "-0.28 | -0.45 | 0.574 | (1.415)", "-0.14 | -0.23 | 0.158 | (1.005)", "0.00 | 0.00 | 0.000 | (0.839)", "0.11 | 0.18 | 0.085 | (0.860)", "0.22 | 0.36 | 0.314 | 0.779", "0.33 | 0.54 | 0.638 | 0.643", "0.44 | 0.71 | 1.009 | 0.482", "0.56 | 0.89 | 1.387 | 0.323", "0.67 | 1.07 | 1.740 | 0.187", "0.78 | 1.25 | 2.050 | 0.085", "0.89 | 1.43 | 2.310 | 0.022", "1.00 | 1.61 | 2.521 | 0.000", "1.28 | 2.06 | 2.905 | 0.151", "1.56 | 2.51 | 3.219 | 0.608", "1.85 | 2.97 | (3.491) | 1.376", "2.13 | 3.42 | – | 2.365"]}, "host_crystal": {"primitive_cell_Å": ["3.0779 0.0000 0.0000", "-1.5390 2.6655 0.0000", "0.0000 0.0000 10.0772"], "supercell_matrix": [[0, 4, 0], [2, -1, -1], [-5, -2, 0]], "nearest_image_Å": 12.3, "means_over_directions_in_r²SCAN": {"optical_permittivity": 6.64, "static_permittivity": 10.0, "mean_longitudinal_optical_phonon_meV": 121}, "masses_of_one_band_and_valley_in_HSE06": {"electron": {"density_of_states": 0.35, "harmonic_mean": 0.34}, "hole": {"density_of_states": 1.6, "harmonic_mean": 0.68}}}, "notes_on_the_results": {"notes_with_values_in_HSE06_unless_they_name_another_method": ["At the other charge's structure As_Si–H_i(+2) has a lower electronic state than the one whose values are given: by 0.15 eV in r²SCAN (net spin 1 μB).", "This As_Si–H_i(+1) lies 0.08 eV above the lowest that was found at that charge, which lies on the quasi-cubic site of Si. The level between the two charges' lowest states, which needs a change of site, is at 1.95 eV from the valence band's edge.", "As_Si–H_i(+1) is never the lowest charge (a negative U), by at least 0.57 eV: +2 and 0 are equal at 1.38 eV from the valence band's edge, though their lowest states and its own aren't all on one kind of site.", "In the search for starts this pair at +2 lay above its separated parts at every Fermi level, so there it isn't bound, and would last only while they can't move.", "In HSE06, DD-r²SCAN, HISS and r²SCAN an atom moves by over 0.6 Å, so one straight vibration describes the change only roughly."]}, "run_times": ["HSE06 relaxation and search for lower electronic states in our DFT code, 4 runs (161 atoms): 28 to 44 s each on one H100.", "HSE06 in our DFT code: both charges' relaxations, the points of both curves, and the searches for lower electronic states (161 atoms): 272 s on one H100.", "HSE06 relaxation of the perfect supercell, and band edges in the primitive cell, in our DFT code (160 atoms): 14 s on one H200.", "HSE06 electron–phonon couplings with the band edges in our DFT code (161 atoms): 98 s on one H100.", "DD-r²SCAN in our DFT code: both charges' relaxations, the points of both curves, and the searches for lower electronic states (161 atoms): 377 s on one H100.", "DD-r²SCAN relaxation of the perfect supercell, and band edges in the primitive cell, in our DFT code (160 atoms): 15 s on one H200.", "HISS in our DFT code: both charges' relaxations, the points of both curves, and the searches for lower electronic states (161 atoms): 327 s on one H100.", "HISS relaxation of the perfect supercell, and band edges in the primitive cell, in our DFT code (160 atoms): 38 s on one H200.", "r²SCAN in our DFT code: both charges' relaxations, the points of both curves, and the searches for lower electronic states (161 atoms): 1,635 s on 32 vCPUs (AMD EPYC 9755).", "r²SCAN relaxation of the perfect supercell, and band edges in the primitive cell, in our DFT code (160 atoms): 17 s on 32 vCPUs (AMD EPYC)."]}